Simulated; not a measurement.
{"step": "RuCl4* + Al* → RuCl3* + AlCl*", "face": "Ru(0001)", "about": "Part of a network of reactions for the thermal atomic layer deposition of Ru on itself. The slab was cut from the crystal at rev-vdW-DF2's lattice (a = 2.711, c = 4.276 Å), and is 6.4 Å thick, with its lowest 50% of atoms held. In rev-vdW-DF2's tests of this slab with Cl, CO and an adatom, a finer k-mesh than the energies' moved an energy of adsorption by up to 0.01 eV (0.5%), a wider cell (where the site was the same) by 0.01 eV (0.6%), and more held layers by 0.07 eV (3.3%), where the percentages are of those energies' mean size.", "method": "Plane-wave PAW DFT in our DFT code. rev-vdW-DF2 made the structures and vibrations, from starts that learned potentials proposed, and r²SCAN+rVV10, optB88-vdW and RPBE are single points on those structures. optB88-vdW is close kin to rev-vdW-DF2, so their agreement shows little, and RPBE has no dispersion, so it binds large fragments too weakly. A star marks what is adsorbed. Each fragment is alone in its cell on a clean face, where a film that grows is crowded and rough. Energies are electronic, with no zero-point energy unless they say so. The slab is Ru64, with its lowest 32 atoms held, in a cell of 1.02 nm² by 22.5 Å, with a dipole correction. Its k-mesh is 2×2 shifted for structures and 3×3 shifted for energies, which are extrapolated from a Gaussian smearing of 0.2 eV. Each energy had a search for lower electronic states. rev-vdW-DF2's also tested for a magnet, and the other methods have spin only where it found one. Wavenumbers are with the slab held still, so by the reduced mass the stretch of a bond to one of its atoms is too low, by up to about half where that atom is much the lighter. Reactants and products are each at their lowest found, and apart, from runs that aren't among those timed here. For a metal complex that any cycle doses, a whole silane, H2, O2, O3 and N2O, that is only among the forms in which it lands from the gas. Atoms count as bonded within 1.22 times the sum of their covalent radii plus 0.1 Å, and hollows of different stacking aren't told apart.", "search": "The learned potential PET-MAD began 18 scans and 40 guesses with the bonds half made, and refined the lowest, which it also tried at 24 other places. Another learned potential climbed from 32 copies of the lowest tops. DFT tried 1 of the lowest paths, and a lower one may exist. Moves between sites and conformers are taken to be faster than the step. One calculator jumped between all these structures, which is the likely cause of any warning on its trajectory's energy.", "known_errors": ["Against 15 barriers of small molecules on Ru, Rh, Ir and NiAl, derived from measurements (three are those of functionals that match molecular beams, one of them RPBE), the mean absolute error was 0.41 eV (46% of the mean size) in rev-vdW-DF2, 0.50 (55%) in r²SCAN+rVV10, 0.35 (39%) in optB88-vdW and 0.16 (18%) in RPBE. On average rev-vdW-DF2 put the 7 from the gas 0.56 eV (77%) too low, the 5 splittings on the surface 0.29 eV (31%) too low and the 3 recombinations 0.28 eV (22%) too high. In rev-vdW-DF2, 29 differences between them of over 0.2 eV (0.87 on average) were 58% off, and 86% had the right sign. So rev-vdW-DF2 missed our pass mark (0.2 eV and 25%, with differences under 50% off and 85% right in sign). RPBE met it. Trends between faces are barely tested. No measured case had a halogen, a precursor or a large ligand, or was on Mo or a silicide.", "In all 26 whole reactions that were checked against tabulated enthalpies (of metal halides, carbonyls and RuO₄), all four methods put the way from the gaseous precursor to the film too far uphill, by a mean 1.6 to 1.9 eV a molecule (47% to 57% of the mean size). Their spread doesn't show this error, and how it's shared among the steps is unknown.", "A random 162 steps were searched again on PET-MAD alone, about three times as hard and from another seed. In rev-vdW-DF2 its top was over 0.1 eV lower (about 14% of a typical barrier) in 24, and that much higher in 11. Only 10 of the lower ones were converged saddles that lead to the products, and those were at most 0.5 eV lower.", "As a test of the program alone, VASP made r²SCAN+rVV10 single points on the same structures for 1099 steps of smaller fragments without spin. Its barriers differed from our DFT code's by a mean 0.004 eV (0.6% of their mean size), and by at most 0.03."], "outcome": "The top is a saddle that was converged on DFT's forces, with a negative curvature along its mode. DFT relaxations from its two sides gave the structures before and after it. Those could stop at 0.05 eV/Å, so either may be a shelf and no true minimum.", "top_above_the_reactants_eV": {"rev-vdW-DF2": 0.32, "r²SCAN+rVV10": 0.39, "optB88-vdW": 0.28, "RPBE": 0.36, "range": "0.11 eV, 33% of their mean size (0.11 eV without RPBE)"}, "reaction_energy_eV": {"rev-vdW-DF2": -0.17, "r²SCAN+rVV10": -0.05, "optB88-vdW": -0.23, "RPBE": -0.71, "range": "0.66 eV, 228% of their mean size (0.18 eV without RPBE)", "signs": "agree"}, "rates": {"about": "By transition-state theory, at kT/h over the highest in free energy of the top and the two sides, with no tunnelling, diffusion or count of equivalent paths. Where two fragments meet, a constant is per site, and is to be multiplied by both coverages. The adsorbate's atoms vibrate harmonically on a rigid slab, with imaginary modes and those under 50 cm⁻¹ raised to that, which understates the entropy of what is loosely bound.", "°C": [200, 300, 400], "forward": {"rev-vdW-DF2_zero_point_change_to_the_top_eV": -0.01, "rev-vdW-DF2_prefactor_over_the_top_at_300_°C_per_s": "4.1e+12", "log10_rate_constant_per_s": {"rev-vdW-DF2": [9.3, 9.9, 10.3], "r²SCAN+rVV10": [8.5, 9.3, 9.8], "optB88-vdW": [9.7, 10.3, 10.6], "RPBE": [8.9, 9.5, 10.0], "range": [1.2, 1.0, 0.8], "range_without_RPBE": [1.2, 1.0, 0.8]}}, "backward": {"rev-vdW-DF2_zero_point_change_to_the_top_eV": 0.01, "rev-vdW-DF2_prefactor_over_the_top_at_300_°C_per_s": "6.0e+10", "log10_rate_constant_per_s": {"rev-vdW-DF2": [5.5, 6.4, 7.0], "r²SCAN+rVV10": [6.0, 6.8, 7.4], "optB88-vdW": [5.2, 6.2, 6.8], "RPBE": [-0.8, 1.2, 2.6], "range": [6.8, 5.6, 4.8], "range_without_RPBE": [0.8, 0.6, 0.6]}}}, "in_rev-vdW-DF2": {"apart": {"RuCl4*": "Ru to 3 Ru; Cl to 1 Ru (×2); Cl to 2 Ru (×2)", "Al*": "Al to 3 Ru", "AlCl*": "Al to 3 Ru", "RuCl3*": "Ru to 3 Ru; Cl to 1 Ru (×2); Cl to 2 Ru"}, "along_the_path": {"before": {"eV_against_the_top_on_the_structures_mesh": -0.1, "parting_Ru1–Cl4_Å": 2.38, "forming_Cl4–Al6_Å": 3.53, "bonded": "Ru to 1 Ru; Cl to 2 Ru (×2); Cl to 1 Ru (×2); Al to 3 Ru"}, "top": {"eV_against_the_top_on_the_structures_mesh": 0.0, "parting_Ru1–Cl4_Å": 2.41, "forming_Cl4–Al6_Å": 2.84, "bonded": "Ru to 1 Ru; Cl to 2 Ru (×2); Cl to 1 Ru (×2); Al to 4 Ru"}, "after": {"eV_against_the_top_on_the_structures_mesh": -1.36, "parting_Ru1–Cl4_Å": 3.55, "forming_Cl4–Al6_Å": 2.12, "bonded": "Ru to 3 Ru; Cl to 1 Ru (×2); Cl to 3 Ru; Al to 3 Ru"}}, "at_the_top": {"bonds_to_the_slab_Å": {"Ru1–Ru(s)": [2.33], "Cl2–Ru(s)": [2.54, 2.56], "Cl3–Ru(s)": [2.43], "Cl4–Ru(s)": [2.51], "Cl5–Ru(s)": [2.53, 2.58], "Al6–Ru(s)": [2.42, 2.45, 2.96, 3.11]}, "own_bonds_Å": {"Ru1–Cl2": 2.38, "Ru1–Cl3": 2.37, "Ru1–Cl4": 2.41, "Ru1–Cl5": 2.39, "Cl4–Al6": 2.84}, "bader_charge_e": -0.17, "bader_charges_e": {"Ru1": 0.64, "Cl2": -0.44, "Cl3": -0.46, "Cl4": -0.55, "Cl5": -0.45, "Al6": 1.09}, "work_function_eV": {"clean": 5.3, "with_it": 4.8}, "d_band_centre_of_the_bonded_atoms_when_clean_eV": -1.46, "largest_move_of_a_slab_atom_Å": 0.09, "wavenumbers_cm-1": "82i 52 55 71 133 144 154 172 180 185 191 195 207 235 244 255 277 284", "structure_Å": "Ru1 0.00 0.00 2.31; Cl2 2.08 -1.15 2.18; Cl3 1.18 2.04 2.43; Cl4 -1.05 -2.15 2.54; Cl5 -2.08 1.17 2.18; Al6 -3.45 -3.56 1.97; Ru(s) 0.06 -0.01 -0.02; Ru(s) 2.80 -0.04 0.02; Ru(s) 1.46 -2.37 0.02; Ru(s) 1.43 2.34 0.03; Ru(s) -1.30 -2.39 0.05; Ru(s) -2.67 0.01 0.02; Ru(s) -1.32 2.35 0.02; Ru(s) -5.38 -4.68 0.03; Ru(s) -2.60 -4.77 0.01; Ru(s) -4.06 -2.29 0.00"}}, "notes": ["Past the top further bonds part, to give RuCl2* + AlCl* + Cl*, so the path doesn't end at the equation's products, and any backward rate follows only from detailed balance."], "run_times": ["a search for a fragment's poses with the learned potential PET-MAD (69 atoms): 851 s on 16 vCPUs (AMD EPYC).", "a search for a step's saddles with the learned potential PET-MAD (70 atoms): 1,168 s on 16 vCPUs (AMD EPYC).", "rev-vdW-DF2 search for a saddle and its ends in our DFT code, with the learned potential PET-MAD choosing the steps, 2 runs (70 atoms): 555 to 1,172 s each on 16 vCPUs (AMD EPYC, Intel Xeon).", "rev-vdW-DF2 relaxation of a slab in our DFT code (64 atoms): 29 s on 16 vCPUs (AMD EPYC).", "rev-vdW-DF2 single point on a slab in our DFT code, with a search for lower electronic states, 3 runs (64 to 70 atoms): 16 to 788 s each on 16 vCPUs (AMD EPYC, Intel Xeon).", "r²SCAN+rVV10 single point on a slab in our DFT code, with a search for lower electronic states, 2 runs (64 to 70 atoms): 130 to 217 s each on 16 vCPUs (AMD EPYC, Intel Xeon).", "optB88-vdW single point on a slab in our DFT code, with a search for lower electronic states, 2 runs (64 to 70 atoms): 32 to 44 s each on 16 vCPUs (AMD EPYC).", "RPBE single point on a slab in our DFT code, with a search for lower electronic states, 2 runs (64 to 70 atoms): 24 to 72 s each on 16 vCPUs (AMD EPYC, Intel Xeon).", "searches for saddles and their ends with a learned potential, and not DFT (70 atoms): 16 s on one shared H100.", "rev-vdW-DF2 force constants of an adsorbate by finite differences in our DFT code (70 atoms): 559 s on 16 vCPUs (Intel Xeon)."]}